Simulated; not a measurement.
{"formula": "Y2Sc2Sn2C", "space_group": "I4/mmm", "property": "optical response and colour of a metal", "method": {"name": "r²SCAN", "program": "dft", "known_error": "In our tests on 21 metals, its reflectance near 633 nm missed the measured one by 4 percentage points in the median, but by 19 to 28 in copper, TiN and AuAl₂, and in an earlier test by 38 in VN."}, "notes": ["The spectrum is that of independent particles, without local fields or spin–orbit coupling. The free electrons' damping isn't calculated, but taken as 0.1 eV. The transitions between bands are smeared by 0.1 eV, and their lifetimes, which would smooth peaks and dips, are left out.", "A reflectance is a flat surface's at normal incidence, and the colour is that of its mirror reflection in daylight. They and ε are means over polarisations. The film is free-standing and has that mean ε, and the sunlight is AM1.5G. The sphere is far smaller than the wavelength, and a value for a range is a mean over photon energy. The dip is the lowest clear local minimum from 390 to 750 nm, and its place is only rough."], "caution": "Some of these results are doubtful; see the notes after them.", "structure": {"cell": {"a": 4.529, "c": 15.731}, "sites": [["Y", "4e", 0, 0, 0.1589], ["Sc", "4c", 0, 0.5, 0], ["Sn", "4e", 0, 0, 0.3642], ["C", "2a", 0, 0, 0]], "relaxed_in": "r²SCAN", "starting_structure": "a calculated one from the Alexandria database"}, "values": {"unscreened_plasma_energy_of_free_electrons_eV": null, "polarisation_of_plasmon_and_onset": "none, as they are those of the mean ε", "lowest_plasmon_eV": null, "interband_onset_eV": null, "reflectance_percent": {"450 nm": 40, "550 nm": 50, "633 nm": 49, "650 nm": 49}, "permittivity_at_633_nm": {"ε1": 7.6, "ε2": 20}, "dip_in_reflectance": {"wavelength_nm": 410, "reflectance_percent": 36}, "interband_ε2": {"0.5 eV": 21, "0.75 eV": 18, "1 eV": 20, "1.25 eV": 17, "1.5 eV": 18, "2 eV": 20, "3 eV": 9.6, "5 eV": 7.8}, "colour_CIELAB": {"L*": 76, "a*": -2, "b*": 10, "C*": 10}, "sunlight_absorbed_by_an_opaque_piece_percent": 53, "daylight_through_a_10_nm_film_percent": 26, "width_of_hyperbolic_range_eV": 0.0, "absorption_of_a_small_sphere_in_water_um2_per_um3": {"400 to 700 nm": 16, "700 to 1350 nm": 4.0}, "mean_interband_ε2_from_800_to_2500_nm": 19}, "ground_state": {"method": "r²SCAN", "program": "dft", "energy_above_hull_meV_per_atom": 0, "magnetic_order": "none"}, "notes_on_the_results": {"notes": ["In this method it is a semimetal, whose few free carriers depend on how the Fermi level is smeared. Their plasma energy comes out about 0.9 eV (0.8 across c and 1.1 along c), which is too rough to count as a value, and the plasmon gets none either.", "Up to 8 eV, the mean ε₂ of the transitions between bands has local peaks of 21 at 0.6 eV, 20 at 2.0 eV and 9.2 at 6.1 eV. It is already over 1 at 0.3 eV, the lowest energy that is looked at, so no onset is given.", "At 633 nm, depending on the polarisation, it reflects 48% across c and 53% along c, a contrast of 5 points.", "The absorption of a small sphere of it in water has no strong, clear peak between 0.5 and 5 eV, but rises to 62 μm² per μm³ by 5 eV. The sphere's plasmon needs ε₁ near −3.5 and a small ε₂.", "From 4.39 eV to 4.95 eV, ε₁ is negative for one polarisation and positive for another, and that is the widest of several such stretches. But to count as hyperbolic it has to be larger in size than ε₂ in both, and no such range is 0.05 eV wide. Within that stretch it comes nearest at 4.56 eV, where ε is −3.1 + 9.5i across c and 2.8 + 7.5i along c.", "The remaining notes are on the crystal's structure and ground state.", "The ground state's bands, in r²SCAN, touch or overlap only slightly, and that functional can close a real gap."]}, "run_times": {"this_property": ["r²SCAN single point with independent-particle optics (7 atoms, 400 k-points, 200-point k-mesh for the optics, 104 bands, k·p interpolation between the k-points): 52 s on 4 vCPUs (AMD EPYC)."]}}